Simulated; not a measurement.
{"formula": "Fr3(NH3)4F3", "space_group": "I-43d", "property": "electric field gradients and quadrupole couplings", "method": {"name": "r²SCAN", "program": "dft", "known_error": "In our tests on 74 crystals, 83 quadrupole couplings of various elements lay typically 10% from the measured ones, and within 25% four times in five, though small ones can be far off."}, "notes": ["The gradients are for atoms at rest. Vzz is the tensor's principal value of largest size. A coupling is the size of eQVzz/h, for the isotope's tabulated quadrupole moment Q (Stone, IAEA, INDC(NDS)-0833, 2021).", "We haven't compared a gradient at Fr with measurement, so the known error doesn't cover it.", "Our tests had no ²H, and no ¹⁴N in a molecule. Where water or a CH₃, NH₃ or NH₄ group turns, a measured coupling is an average, and can be far smaller.", "The values leave out spin–orbit coupling.", "The remaining notes are on the crystal's structure and ground state.", "Nearly all the compounds of Fr from which the hull is built are copies of like elements' compounds, so a missing competing phase is likelier than usual.", "The gap in r²SCAN is typically 20 to 30% too narrow, by our tests."], "structure": {"cell": {"a": 10.436}, "sites": [["Fr", "12a", 0.375, 0, 0.25], ["N", "16c", 0.0945, 0.0945, 0.0945], ["H", "48e", 0.0188, 0.0574, 0.1444], ["F", "12b", 0.875, 0, 0.25]], "relaxed_in": "r²SCAN", "starting_structure": "a guess, made by putting other elements into another crystal's structure, with its cell estimated from like compounds, by learned potentials and a fit to DFT's volumes"}, "values": {"sites": {"Fr": {"Vzz_1e21_V_per_m2": -0.73, "asymmetry": 0.0}, "N": {"Vzz_1e21_V_per_m2": -7.08, "asymmetry": 0.0, "Vzz_axis": "along ⟨111⟩", "isotope": "14N", "quadrupole_coupling_size_MHz": 3.5, "highest_NQR_line_MHz": 2.62}, "H": {"Vzz_1e21_V_per_m2": 3.21, "asymmetry": 0.13, "isotope": "2H", "quadrupole_coupling_size_MHz": 0.222, "highest_NQR_line_MHz": 0.174}, "F": {"Vzz_1e21_V_per_m2": 0.69, "asymmetry": 0.0}}}, "ground_state": {"method": "r²SCAN", "program": "dft", "energy_above_hull_meV_per_atom": 0, "magnetic_order": "none"}, "notes_on_the_results": {"notes": ["Among the atoms of N, Vzz lies along 4 different directions.", "By Löwdin's projections, N's p orbital along the axis of Vzz holds 1.81 electrons, and the two across it 1.33 each on average. These counts move charge from anions to cations, so they compare only between sites with like neighbours, and to about 0.03 electron. In our tests such counts followed large changes of a gradient, but not always those of about 10%."]}, "run_times": {"this_property": ["r²SCAN single point with electric field gradients (44 atoms, 4×4×4 k-mesh): 50 s on 4 vCPUs (Intel Xeon).", "r²SCAN single point (44 atoms, 4×4×4 k-mesh): 53 s on 4 vCPUs (Intel Xeon).", "Together these used 6.9 vCPU-minutes."]}}